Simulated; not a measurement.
{"formula": "Pb2Ir2O7", "space_group": "Fd-3m", "property": "effective masses", "method": {"name": "r²SCAN without spin–orbit coupling or phonons, as the bare bands' conductivity masses, averaged over each edge's carriers at 300 K", "program": "The DFT code and BoltzTraP2 26.3.1"}, "notes": ["The distance to the next band is the least at one k-point, among the states within 0.1 eV of the edge.", "A density-of-states mass gives the effective density of states at 300 K, and can lie under the conductivity mass where a band isn't parabolic.", "Spin–orbit coupling on its heavy atoms can change the masses markedly."], "caution": "Some of these results are doubtful; see the notes after them.", "values": {"electron_mass_mₑ": 2.6, "electron_density_of_states_mass_mₑ": 2.3, "effective_density_of_conduction_states_at_300_K_per_cm3": 8.5e+19, "conduction_bottom_at": "Γ", "distance_to_the_next_conduction_band_eV": 0.42, "hole_mass_mₑ": 0.65, "hole_density_of_states_mass_mₑ": 2.1, "effective_density_of_valence_states_at_300_K_per_cm3": 7.9e+19, "valence_top_at": "X", "distance_to_the_next_valence_band_eV": 0.0}, "structure": {"origin_choice": 2, "cell": {"a": 10.273}, "sites": [["Pb", "16c", 0, 0, 0], ["Ir", "16d", 0.5, 0.5, 0.5], ["O", "8a", 0.125, 0.125, 0.125], ["O", "48f", 0.4207, 0.125, 0.125]], "relaxed_in": "r²SCAN", "starting_structure": "a calculated one from the Alexandria database"}, "ground_state": {"method": "r²SCAN", "program": "dft", "energy_above_hull_meV_per_atom": 0, "magnetic_order": "none"}, "notes_on_the_results": {"notes": ["Two bands meet at the valence top, to within 5 meV.", "The gap of these bands, 0.22 eV, is well under HSE06's with spin–orbit coupling, 0.37, so their edges may be other states than the real ones, or have other shapes.", "The remaining notes are on the crystal's structure and ground state.", "In r²SCAN, a gap as narrow as this crystal's is often half the real one, or less."], "on_the_method": {"known_error": "These bands' gap is far from HSE06's, which our tests don't cover, and a light band's mass can then be off by a factor of two or more."}}, "run_times": {"this_property": ["r²SCAN single point with band energies, 3 runs (22 atoms, 5×5×5 k-mesh): from 10 s (bands at 1 k-point) to 18 s (bands at 25 k-points) on 4 vCPUs (Intel Xeon), summing to 45 s.", "r²SCAN single point with band energies, 4 runs (22 atoms, 5×5×5 k-mesh): from 18 s (bands at 201 k-points) to 34 s (bands at 320 k-points) on 16 vCPUs (Intel Xeon), summing to 1.8 min.", "BoltzTraP2, band interpolation and Boltzmann transport (22 atoms, 6 bands, 298 irreducible k-points): 9 s on 4 vCPUs (Intel Xeon).", "Together these used 32 vCPU-minutes."]}}